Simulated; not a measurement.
{"formula": "Ca2Au2Bi", "space_group": "P4/mbm", "property": "optical response and colour of a metal", "method": {"name": "r²SCAN+rVV10", "program": "dft", "known_error": "In our tests on 21 metals, its reflectance near 633 nm missed the measured one by 4 percentage points in the median, but by 19 to 28 in copper, TiN and AuAl₂, and in an earlier test by 38 in VN."}, "notes": ["The spectrum is that of independent particles, without local fields or spin–orbit coupling. The free electrons' damping isn't calculated, but taken as 0.1 eV. The transitions between bands are smeared by 0.1 eV, and their lifetimes, which would smooth peaks and dips, are left out.", "r²SCAN+rVV10 puts the filled d bands of Au too high, so any transitions from them begin too low, in a true metal by some tenths of an eV.", "The lowest plasmon is taken as the first energy at which ε₁ rises through zero with an ε₂ under 2, or under 5 if that zero is sharp. The strongest peak of energy loss can lie far higher."], "structure": {"cell": {"a": 8.211, "c": 3.642}, "sites": [["Ca", "4g", 0.174, 0.674, 0], ["Au", "4h", 0.3799, 0.8799, 0.5], ["Bi", "2b", 0, 0, 0.5]], "relaxed_in": "r²SCAN+rVV10", "starting_structure": "a calculated one from the Alexandria database"}, "values": {"unscreened_plasma_energy_of_free_electrons_eV": 5.26, "least_unscreened_plasma_energy_over_polarisations_eV": 4.26, "polarisation_of_plasmon_and_onset": "along c", "lowest_plasmon_eV": 2.61, "interband_onset_eV": null, "width_of_clear_window_above_plasmon_eV": 0.0, "reflectance_percent": {"450 nm": 46, "550 nm": 68, "633 nm": 69, "650 nm": 69}, "permittivity_at_633_nm": {"ε1": -2.5, "ε2": 24}, "dip_in_reflectance": {"wavelength_nm": 470, "reflectance_percent": 46}, "interband_ε2": {"0.5 eV": 20, "0.75 eV": 11, "1 eV": 28, "1.25 eV": 19, "1.5 eV": 11, "2 eV": 23, "3 eV": 9.3, "5 eV": 4.4}, "plasmonic_quality_−ε1/ε2_at_633_nm": 0.1, "colour_CIELAB": {"L*": 84, "a*": -1, "b*": 18, "C*": 18}, "sunlight_absorbed_by_an_opaque_piece_percent": 36, "daylight_through_a_10_nm_film_percent": 38, "width_of_hyperbolic_range_eV": 0.0, "absorption_of_a_small_sphere_in_water_um2_per_um3": {"400 to 700 nm": 24, "700 to 1350 nm": 4.0}, "mean_interband_ε2_from_800_to_2500_nm": 17}, "ground_state": {"method": "r²SCAN+rVV10", "program": "dft", "energy_above_hull_meV_per_atom": 41, "magnetic_order": "none"}, "notes_on_the_results": {"notes": ["A reflectance is a flat surface's at normal incidence, and the colour is that of its mirror reflection in daylight. They and ε are means over polarisations. The film is free-standing, and the sunlight is AM1.5G. The sphere is far smaller than the wavelength, and a value for a range is a mean over photon energy. The dip is the lowest clear local minimum from 390 to 750 nm, and its place is only rough.", "The crystal is so anisotropic that the film is calculated from the whole tensor of ε, and not from its mean. The film's value is the daylight that passes through flat grains which are much wider than the wavelength, averaged over all their orientations, for unpolarised light that falls face on. A single crystal 10 nm thick would pass 18 to 45%, depending on its orientation. A film whose grains are far smaller than its thickness would pass 29%, by Bruggeman's effective medium. We haven't tested either model of the grains against a measured film, and grains of a size between them can give a value outside both.", "The free electrons' plasma energy is 5.26 eV (4.3 across c and 6.8 along c). The plasmon is given for light polarised along c, where the crystal conducts best. With the transitions between bands, the lowest plasmon lies at 2.61 eV, where that polarisation's ε₁ rises through zero and ε₂, with the free electrons' part, is 2.2. With such a loss a zero counts only if its width is under a fifth of its energy, and this one's width is 0.39 eV. By axis, the lowest plasmons are: none under 8 eV (a zero at 0.72 eV is too damped) across c and 2.61 eV along c.", "Up to 8 eV, the mean ε₂ of the transitions between bands has local peaks of 28 at 1.0 eV and 24 at 1.9 eV. For light polarised along c, the ε₂ of the transitions between bands is already over 1 at 0.3 eV, the lowest energy that is looked at, so no onset is given. It is over 1 at the plasmon, so no clear window, in which it would stay under 1, opens there.", "At 633 nm, by axis, ε is 0.44 + 35i across c and −8.3 + 2.6i along c. Depending on the polarisation, it reflects 62% across c and 83% along c, a contrast of 21 points.", "Between 0.5 and 5 eV, a small sphere of it in water absorbs with its most prominent peak at 2.34 eV, where its cross-section for each volume is 51 μm² per μm³ and ε is −3.3 + 2.0i for the polarisation that absorbs most. By 5 eV that cross-section has risen further, to 105. The sphere's plasmon needs ε₁ near −3.5 and a small ε₂.", "From 7.03 eV to 8 eV, the highest that is looked at, ε₁ is negative for one polarisation and positive for another, and that is the widest of several such stretches. But to count as hyperbolic it has to be larger in size than ε₂ in both, and no such range is 0.05 eV wide. Within that stretch it comes nearest at 7.40 eV, where ε is −0.90 + 2.9i across c and 0.78 + 2.5i along c.", "The remaining notes are on the crystal's structure and ground state.", "Another structure of this formula, one from OQMD in space group Cmmm, lies 41 meV per atom below the crystal."]}, "run_times": {"this_property": ["r²SCAN+rVV10 single point with independent-particle optics (10 atoms, 252 k-points, 63-point k-mesh for the optics, 165 bands, k·p interpolation between the k-points): 1.8 min on 4 vCPUs (AMD EPYC)."]}}